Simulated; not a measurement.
{"material": "amorphous SiO₂/largely crystalline HfO₂ with an oxide layer of 75% Ho and 25% Nb", "family": "dipole layers between amorphous silica and largely crystalline hafnia", "design": {"dopant": "Nb", "codopant": "Ho", "share": 75}, "added_cations_1e14_per_cm2": {"Ho": 5.44, "Nb": 1.81}, "method": "Learned potentials made this structure. NEP89 quenched the two films, and PET-MAD relaxed them, and then, with every mass set to 25 u, melted the middle of the stack at 5000 K, held it at 3200 K for 4.5 ps, cooled it to 1400 K in 9 ps and then to 100 K, and relaxed it. r²SCAN in our DFT code at 500 eV (PAW, Γ point, dipole correction) then relaxed it for up to 12 steps, towards 0.12 eV/Å. Atoms tagged 0 stayed where the potentials put them, and those tagged 2 moved as one body. The undoped stacks' and crystalline oxides' values were calculated beforehand in our DFT code, with the same PAW files. A threshold shift is the vacuum step of a blank, which is the same stack with a layer of HfO₂, less this stack's. The learned potential is poor for open 4f shells, so it melted Y in place of Ho, and only the DFT relaxation tells the two apart. There Ho is trivalent, with its 4f electrons held in the core, so their levels are left out of the gap.", "check_against_measurements": "This method missed its check: for six elements, differences between mean shifts were 0.32 V off, where 0.25 was allowed and predicting no change gives 0.44. That supports a large change's direction, and not its size. The other quantities are unchecked. No measured shift was compared for Ho. No measured shift was compared for Nb.", "limits": "There is no silicon channel, gate metal or fixed charge, and the layer was put at the interface by hand. The potentials have no explicit long-range electrostatics. PET-MAD's energies favour large dipoles more than r²SCAN's do, so it probably exaggerates differences between layers. The slab's free faces can set its gap. The melt's height is fixed by an assumed volume for each oxide, which the added thickness mostly repeats.", "note": "This is one small glass. Its step scatters from glass to glass by 0.6 to 1.2 V, depending on the layer, so only the mean of many is a prediction. A state's shares are as our DFT code divides it among the atoms, and another division would give other shares.", "caution": "Some of these results are doubtful; see the notes after them.", "zero_of_the_shifts": "The blank only adds HfO₂ to HfO₂, which should shift nothing, yet its vacuum step lies 0.26 ± 0.05 V from that of the stack with no layer, for an unknown cause. So the zero of these shifts is unsure by about that much, and those from the blank were mostly more negative than the measured ones.", "threshold_shift_of_all_cells_V": {"mean": -0.393, "standard_error": 0.077, "cells": 127, "mean_from_the_stack_with_no_layer": -0.137}, "r2SCAN": {"vacuum_step_hafnia_less_silica_eV": -1.045, "slab_gap_eV": 3.629, "highest_filled_state_shares": {"Si": 0.02, "O": 0.95, "Hf": 0.0, "Ho": 0.02, "Nb": 0.0}, "lowest_empty_state_shares": {"Si": 0.01, "O": 0.33, "Hf": 0.02, "Ho": 0.02, "Nb": 0.61}, "threshold_shift_V": -1.037, "largest_force_left_eV_per_angstrom": 0.429, "dopants": {"Ho": {"effective_coordination_number": 4.67, "oxygen_bond_angstrom": 2.213, "share_of_its_oxygens_on_Si": 0.6, "share_of_its_oxygens_on_Hf": 0.36}, "Nb": {"effective_coordination_number": 4.51, "oxygen_bond_angstrom": 1.915, "share_of_its_oxygens_on_Si": 0.4, "share_of_its_oxygens_on_Hf": 0.3}}, "Si_O_Si_bridges": 40, "oxygens_on_one_Si": 16, "O_O_bonds": 0}, "structure_from_the_learned_potentials": {"cell_angstrom": [10.5, 10.5, 29.0], "elements": "Si Si Si O O Si O Si O O O O O Si O Si O Si O O O Si O O Si O O O O O Si Si Si O Si Si O Si O O O O Si O Si O O O O O Si Si O O O Si Si O O O Si O O Si O O O O O O O O Hf O O O Hf O O O O O O O O O O O Hf Hf O O O O Hf O Hf Hf Hf Hf Hf O O O O Hf O Hf O Hf Hf O O O O Hf O O Hf O Hf Hf Hf O O Hf Hf O Hf Hf O O O O Hf O O O O O O O O O O O O O O Ho O O O O Ho O O Nb Nb O Ho Ho Ho O O Ho", "tags": "1000001001111010101000100000111111001100000110100011111111101111011010001222122122122221111112211121212112121222112111222112211122122121112212211111111111111111111111", "positions_angstrom": [[3.862, 7.815, 11.33], [4.351, 6.326, 8.671], [2.448, 8.462, 7.822], [2.838, 4.144, 5.982], [7.627, 9.33, 5.124], [5.653, 1.527, 7.572], [5.354, 0.525, 8.78], [7.677, 0.293, 5.819], [6.146, 0.677, 6.252], [1.688, 2.309, 15.176], [0.703, 3.941, 12.647], [3.937, 6.516, 10.244], [2.352, 8.341, 11.636], [7.079, 5.138, 5.925], [6.644, 1.851, 11.338], [1.261, 4.443, 6.232], [4.608, 7.45, 12.689], [0.442, 7.311, 6.173], [4.582, 9.054, 10.468], [1.574, 8.473, 6.439], [0.241, 3.421, 5.431], [9.214, 2.897, 5.747], [8.975, 2.674, 12.075], [8.537, 1.519, 5.088], [8.112, 7.9, 5.755], [5.745, 7.101, 8.513], [7.882, 7.853, 7.376], [10.353, 6.924, 7.624], [10.152, 3.845, 10.13], [2.136, 3.206, 9.973], [0.428, 7.129, 9.165], [8.717, 6.858, 11.156], [9.857, 3.991, 11.725], [1.193, 5.861, 9.802], [7.291, 6.694, 8.365], [4.309, 4.074, 6.661], [9.202, 5.494, 11.846], [0.032, 9.052, 15.213], [3.362, 9.729, 8.17], [4.557, 2.524, 6.973], [8.149, 4.062, 5.363], [8.451, 0.153, 7.237], [8.473, 1.536, 8.105], [9.968, 7.686, 10.407], [4.156, 10.261, 9.497], [7.405, 5.312, 7.516], [1.374, 8.441, 9.059], [3.285, 7.091, 7.737], [7.002, 2.208, 8.175], [9.685, 7.836, 5.32], [8.282, 9.338, 13.042], [8.181, 1.481, 11.206], [7.844, 6.502, 9.852], [6.788, 4.579, 13.208], [3.104, 2.53, 12.307], [1.381, 1.163, 16.359], [2.334, 1.919, 11.017], [8.83, 1.288, 9.687], [8.587, 0.008, 11.907], [4.376, 4.826, 8.095], [7.492, 5.139, 14.538], [6.72, 6.434, 15.052], [1.042, 1.042, 11.388], [1.043, 4.262, 9.436], [0.984, 4.418, 7.852], [3.34, 0.895, 10.274], [7.212, 9.619, 14.152], [9.368, 2.627, 7.345], [0.472, 0.087, 15.512], [7.318, 6.586, 5.19], [1.026, 5.926, 5.594], [5.529, 4.662, 5.735], [1.222, 9.991, 19.83], [3.848, 6.422, 22.089], [6.335, 1.176, 23.848], [3.848, 9.922, 22.091], [6.776, 2.887, 19.837], [6.377, 6.422, 21.892], [1.13, 6.418, 21.913], [5.198, 4.665, 20.248], [6.334, 4.674, 23.846], [3.535, 1.168, 23.909], [5.234, 1.22, 20.211], [8.774, 8.17, 23.912], [1.089, 4.669, 23.869], [6.335, 8.179, 23.842], [9.104, 2.915, 22.097], [8.173, 1.201, 16.409], [6.495, 9.834, 19.795], [4.172, 7.946, 18.163], [5.204, 8.074, 20.189], [7.305, 3.878, 15.74], [5.36, 6.321, 18.26], [6.376, 9.929, 21.888], [2.386, 6.419, 23.492], [5.483, 3.016, 18.274], [1.503, 6.546, 19.7], [9.208, 4.823, 18.679], [10.222, 1.167, 22.392], [9.002, 0.967, 18.22], [7.627, 9.92, 23.476], [2.477, 8.429, 19.411], [1.131, 9.92, 21.911], [4.433, 4.377, 16.339], [0.034, 4.539, 20.152], [2.386, 2.918, 23.492], [8.061, 6.438, 18.245], [10.219, 4.667, 22.394], [7.775, 8.191, 20.062], [7.627, 6.42, 23.479], [2.386, 9.919, 23.493], [9.104, 9.918, 22.095], [0.017, 8.157, 20.276], [2.86, 2.968, 18.288], [6.379, 2.918, 21.889], [1.47, 2.863, 19.81], [9.12, 5.108, 14.606], [0.005, 1.316, 20.181], [7.627, 2.916, 23.478], [3.534, 8.169, 23.908], [4.966, 4.672, 22.373], [4.01, 4.678, 18.543], [6.635, 6.427, 19.817], [1.132, 2.914, 21.91], [3.85, 2.921, 22.093], [9.181, 8.175, 18.528], [4.075, 1.262, 18.414], [2.498, 4.731, 20.009], [4.965, 8.173, 22.37], [4.967, 1.172, 22.372], [2.54, 1.038, 19.883], [1.09, 8.171, 23.869], [8.773, 4.666, 23.91], [2.579, 0.481, 17.169], [10.22, 8.17, 22.394], [7.717, 4.702, 20.148], [10.134, 4.391, 16.99], [10.35, 9.884, 18.374], [1.091, 1.171, 23.869], [8.777, 1.166, 23.911], [7.714, 1.012, 19.845], [9.104, 6.419, 22.1], [3.533, 4.671, 23.907], [5.007, 9.858, 18.386], [4.719, 8.239, 16.261], [5.219, 1.181, 16.635], [3.8, 4.649, 13.568], [9.471, 8.348, 16.266], [8.11, 7.93, 12.186], [0.08, 6.261, 15.898], [9.851, 9.192, 13.644], [0.1, 6.598, 18.264], [7.71, 9.663, 18.032], [1.206, 7.99, 15.067], [5.345, 3.216, 12.432], [0.275, 1.873, 17.365], [5.317, 2.386, 14.378], [2.199, 3.768, 13.894], [5.622, 2.982, 16.057], [8.398, 2.97, 18.455], [4.639, 6.611, 14.637], [6.451, 9.885, 16.158], [9.379, 2.936, 15.695], [1.67, 5.095, 14.986], [2.832, 6.332, 18.073], [0.643, 9.491, 11.612]]}, "structure_after_r2SCAN": {"cell_angstrom": [10.5, 10.5, 29.0], "elements": "Si Si Si O O Si O Si O O O O O Si O Si O Si O O O Si O O Si O O O O O Si Si Si O Si Si O Si O O O O Si O Si O O O O O Si Si O O O Si Si O O O Si O O Si O O O O O O O O Hf O O O Hf O O O O O O O O O O O Hf Hf O O O O Hf O Hf Hf Hf Hf Hf O O O O Hf O Hf O Hf Hf O O O O Hf O O Hf O Hf Hf Hf O O Hf Hf O Hf Hf O O O O Hf O O O O O O O O O O O O O O Ho O O O O Ho O O Nb Nb O Ho Ho Ho O O Ho", "tags": "1000001001111010101000100000111111001100000110100011111111101111011010001222122122122221111112211121212112121222112111222112211122122121112212211111111111111111111111", "positions_angstrom": [[3.818, 7.832, 11.273], [4.351, 6.326, 8.671], [2.448, 8.462, 7.822], [2.838, 4.144, 5.982], [7.627, 9.33, 5.124], [5.653, 1.527, 7.572], [5.411, 0.464, 8.736], [7.677, 0.293, 5.819], [6.146, 0.677, 6.252], [2.057, 2.154, 14.998], [0.628, 3.811, 12.813], [3.911, 6.503, 10.226], [2.317, 8.404, 11.48], [7.079, 5.138, 5.925], [6.667, 1.865, 11.149], [1.261, 4.443, 6.232], [4.478, 7.47, 12.655], [0.442, 7.311, 6.173], [4.617, 9.03, 10.432], [1.574, 8.473, 6.439], [0.241, 3.421, 5.431], [9.214, 2.897, 5.747], [8.971, 2.616, 12.095], [8.537, 1.519, 5.088], [8.112, 7.9, 5.755], [5.745, 7.101, 8.513], [7.882, 7.853, 7.376], [10.353, 6.924, 7.624], [10.272, 3.722, 10.167], [2.257, 3.24, 9.892], [0.422, 7.109, 9.153], [8.719, 6.771, 11.107], [9.908, 3.911, 11.738], [1.188, 5.852, 9.805], [7.291, 6.694, 8.365], [4.309, 4.074, 6.661], [9.33, 5.445, 11.753], [0.26, 8.85, 14.727], [3.362, 9.729, 8.17], [4.557, 2.524, 6.973], [8.149, 4.062, 5.363], [8.451, 0.153, 7.237], [8.473, 1.536, 8.105], [9.924, 7.659, 10.345], [4.203, 10.239, 9.471], [7.405, 5.312, 7.516], [1.342, 8.446, 9.035], [3.285, 7.091, 7.737], [7.002, 2.208, 8.175], [9.685, 7.836, 5.32], [8.292, 9.253, 12.849], [8.189, 1.457, 11.137], [7.849, 6.377, 9.819], [6.816, 4.644, 12.848], [3.095, 2.479, 12.215], [1.312, 1.026, 15.919], [2.362, 1.91, 10.901], [8.897, 1.3, 9.651], [8.565, -0.047, 11.746], [4.376, 4.826, 8.095], [7.285, 5.303, 14.249], [6.353, 6.487, 14.725], [1.033, 1.066, 11.158], [1.097, 4.253, 9.428], [0.984, 4.418, 7.852], [3.414, 0.913, 10.2], [7.284, 9.605, 13.983], [9.368, 2.627, 7.345], [0.866, -0.167, 14.898], [7.318, 6.586, 5.19], [1.026, 5.926, 5.594], [5.529, 4.662, 5.735], [1.172, 10.116, 19.225], [3.824, 6.453, 21.589], [6.311, 1.207, 23.348], [3.824, 9.952, 21.591], [6.741, 2.906, 19.358], [6.354, 6.453, 21.391], [1.106, 6.449, 21.412], [5.191, 4.652, 19.731], [6.31, 4.704, 23.346], [3.512, 1.199, 23.409], [5.216, 1.242, 19.752], [8.751, 8.201, 23.412], [1.066, 4.7, 23.368], [6.311, 8.209, 23.341], [9.081, 2.946, 21.597], [7.576, 1.479, 15.934], [6.472, 9.836, 19.297], [4.072, 7.968, 17.8], [5.173, 8.084, 19.706], [7.162, 4.044, 15.416], [5.287, 6.334, 17.776], [6.353, 9.96, 21.387], [2.363, 6.45, 22.992], [5.419, 2.93, 17.823], [1.441, 6.568, 19.226], [9.171, 4.808, 18.184], [10.198, 1.198, 21.892], [8.756, 0.978, 17.568], [7.604, 9.951, 22.976], [2.399, 8.454, 18.963], [1.108, 9.951, 21.411], [4.4, 4.243, 15.88], [0.013, 4.587, 19.668], [2.363, 2.948, 22.992], [8.021, 6.422, 17.741], [10.196, 4.698, 21.894], [7.733, 8.216, 19.519], [7.604, 6.451, 22.979], [2.363, 9.95, 22.992], [9.08, 9.949, 21.595], [-0.028, 8.184, 19.736], [2.773, 2.971, 17.828], [6.356, 2.949, 21.389], [1.469, 2.924, 19.405], [8.927, 5.348, 14.357], [0.009, 1.412, 19.6], [7.604, 2.947, 22.978], [3.511, 8.2, 23.408], [4.942, 4.702, 21.872], [3.963, 4.68, 18.043], [6.607, 6.424, 19.299], [1.108, 2.944, 21.41], [3.826, 2.951, 21.593], [9.159, 8.174, 18.0], [3.971, 1.272, 18.066], [2.504, 4.786, 19.548], [4.941, 8.204, 21.87], [4.943, 1.202, 21.872], [2.544, 1.13, 19.616], [1.067, 8.202, 23.369], [8.75, 4.697, 23.41], [2.142, 0.39, 17.195], [10.197, 8.2, 21.894], [7.701, 4.722, 19.665], [10.085, 4.264, 16.505], [10.145, 9.967, 17.915], [1.067, 1.202, 23.369], [8.753, 1.197, 23.41], [7.671, 0.994, 19.316], [9.081, 6.45, 21.6], [3.51, 4.702, 23.407], [4.939, 9.895, 17.954], [4.469, 8.325, 15.897], [4.754, 1.133, 16.122], [3.848, 4.632, 13.224], [9.718, 8.266, 15.847], [8.004, 7.831, 12.067], [0.134, 6.138, 15.509], [9.912, 9.04, 13.269], [0.045, 6.54, 17.778], [7.585, 9.652, 17.412], [1.355, 7.717, 14.509], [5.358, 3.319, 12.086], [-0.13, 1.68, 16.405], [5.484, 2.338, 13.927], [2.359, 3.687, 13.803], [5.619, 2.832, 15.66], [8.334, 2.97, 17.992], [4.224, 6.545, 14.506], [6.079, 9.893, 15.729], [9.076, 3.044, 15.098], [1.935, 5.074, 14.887], [2.767, 6.34, 17.588], [0.62, 9.519, 11.328]]}, "notes_on_the_results": {"known_limit": "Where our DFT code holds a lanthanide's 4f shell in the core, it uses pslibrary's PAW files with an added f projector. That projector was set by agreement with VASP, so a repeat in VASP isn't wholly independent. "}, "run_times": ["melt and quench of 2 cells with the learned potential PET-MAD, 64 runs (166 atoms): 2,017 to 4,886 s each on 4 vCPUs (AMD EPYC, Intel Xeon).", "r²SCAN relaxation in our DFT code, 128 runs (166 atoms): 128 to 1,450 s each on 16 vCPUs (AMD EPYC, Intel Xeon).", "HSE06 single point in our DFT code, 4 runs (166 atoms): 413 to 630 s each on 16 vCPUs (AMD EPYC)."]}